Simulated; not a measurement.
{"film": "amorphous In–Ga–Zn oxide (In:Ga:Zn = 2:1:1)", "defect": "one H in an oxygen vacancy", "method": "Plane-wave PAW DFT in VASP 6.6.1, with the potentials In_d, Ga_d_GW, Zn, O and H, at 450 eV, in a periodic amorphous cell of about 72 metal atoms, made self-consistent at the one k-point (¼, ¼, ¼). Each run begins with a rough one in PBEsol, which in a charged cell gives a BRMIX warning, as it starts from neutral atoms. Every run is a single point at a structure that r²SCAN relaxed in our DFT code, in a cell that a learned potential had quenched. A defect's structure is a minimum from a search about one site. It needn't be the lowest there, nor its charge the stable one. The cell has one defect for about 100 O, and a uniform background cancels any charge. Its O are matched to the perfect film's by the least movement, which also names any vacant site, and a distance from the defect is from the nearest of that site and its H. r²SCAN and LAK are meta-GGAs, and HSE06 is a screened hybrid. A quadrupole coupling, as NMR sees it, is C_Q = eQV_zz/h, where V_zz is the largest principal value in size of the electric field gradient at the nucleus, with the atoms at rest and no spin. η is that tensor's asymmetry, from 0 to 1, and near 1 the sign of C_Q means little. Q is 2.85783 for ²H, −25.58 for ¹⁷O, 772 for ¹¹⁵In, 107 for ⁷¹Ga and 122 for ⁶⁷Zn, in mb (Pyykkö, Mol. Phys. 116, 1328, 2018), the last good to 8%. The cores are frozen, so their polarisation is left out. The atoms described are any H, any hydroxyl's O, the nearest metal to any H on metal and, where electrons are trapped, the nearby metal or pair of metals whose spheres gain most s electrons in r²SCAN. Beside an H, those must also match the metals that hold the electrons in our DFT code. If that leaves no O or no metal, the most changed one is added, which is that within 4 Å whose 1s level the defect moves most, up or down. In, Ga and Zn count as bonded to O within 2.65, 2.35 and 2.5 Å, and to H within 2.45, 2.2 and 2.25, and H to O within 1.3.", "film's_making": "The film is modelled by 8 cubic, periodic and stoichiometric cells of 171 atoms, with no surface and no hydrogen of their own. A learned potential cooled each from a melt, at 10 K/ps from 1,900 to 700 K, at no pressure. r²SCAN relaxed the cells to zero pressure, though a cube keeps a shear stress of about 1 GPa, and aged them: it put a vacancy (neutral, and +2) or a proton at each O, or a hydride beside each metal atom, relaxed, undid that and relaxed again, and kept any form that was over 0.04 eV lower with no O–O or metal–metal bond. A wider search can still find lower ones. A sputtered or ALD film isn't made so, and its structure may differ.", "known_errors": "Against PySCF's r²SCAN with all electrons in 11 small molecules, the gradients at In, Ga and Zn were on average 10 to 12% too small with the usual potentials, and 2 to 4% with semicore ones, which free the next s and p shells. With either they were about 4% too small at O, and 3% too large at H. In four cells of amorphous InGaZnO₄, semicore potentials raised In's by 10%, Ga's by 9% and Zn's by 4%. No value here is corrected for that. In five defects' cells with the usual potentials, a cutoff of 600 eV or four k-points moved an element's in r²SCAN by under 1% on average. No larger cell was tried, and no second code has repeated a film.", "lab_check": "Against seven measured couplings of Zn, Ga and O in crystalline oxides and hydroxides, r²SCAN's median miss was 20%, which misses our bar of 15%, LAK's 20% and HSE06's 18%. r²SCAN's were 20 to 26% too small at three Ga, 43% at the one Zn, and up to 17% too large at three O. With semicore potentials, which we tried afterwards, its median miss was 18%. We found none at In or H, or in a film.", "series": "Quadrupole couplings: single H atoms in oxygen vacancies in amorphous In–Ga–Zn oxide (In:Ga:Zn = 2:1:1)", "cell": {"name": "cell 4, site 132, from a later search", "atoms_with_no_defect": "In36 Ga18 Zn18 O99", "side_Å": 13.0, "film's_density_g/cm³": 6.1}, "charge": "−1", "hydrogen_is": "H on metal", "metals_about_the_vacant_site_in_the_perfect_film": "InGaZn2", "atoms_within_4_Å_of_the_defect_or_described_below,_by_their_numbers_in_this_cell,_xyz_in_Å": "the vacant site: 0.51 -2.57 0.38; H 170: 0.00 0.00 0.00; Ga 38: 0.17 -4.10 0.43; In 10: 2.03 -2.42 -0.42; Zn 67: -0.91 -1.33 -0.92; In 19: -0.46 1.89 0.56; Zn 59: 1.43 0.30 -1.51; Zn 57: -0.26 -1.26 1.92; O 103: 0.67 2.06 -1.19; O 120: -1.87 -1.44 0.80; O 125: -1.17 0.69 2.18; O 165: 0.78 -1.42 -2.00; O 163: 1.08 -4.57 1.96; O 135: -1.48 -4.30 1.30; O 93: -1.62 -3.33 -1.38; O 78: 1.31 -0.36 2.59; O 134: 2.88 -0.47 -0.35; O 168: 0.20 -5.43 -0.93; In 25: 2.72 0.93 1.36; O 122: 1.19 2.28 1.91; O 86: -2.17 2.06 -1.20; O 137: -1.92 -0.88 -2.52; O 143: -0.57 -2.43 3.58; O 157: 3.86 -3.19 0.84; O 116: 3.14 -3.71 -1.65; In 21: -3.13 0.20 1.72; Ga 44: -0.69 -4.64 -2.36; In 30: -3.08 -3.12 0.63; In 2: 3.12 -4.53 2.31; Ga 43: -1.71 -4.06 3.14; In 16: 0.11 1.08 3.79", "about_this_form": ["A wider search in r²SCAN has since found a lower form at this site and charge.", "Its H is bonded as at charge +1, and metals nearby trap the two further electrons. Except in Ga-rich films with no In, such forms nearly always lie over their site's form at +1 in HSE06, even with the Fermi level at the conduction edge."], "nuclei": [{"nucleus": "²H of atom 170", "is": "an H on metal", "neighbours_(and_how_many_O_each_metal_has)": "Zn at 1.85 Å (4 O), In at 2.02 Å (5 O), Zn at 2.10 Å (4 O); nearest O at 2.47 and 2.49 Å", "C_Q_MHz": {"r²SCAN": 0.029, "LAK": 0.03, "HSE06": 0.031}, "η": {"r²SCAN": 0.37, "LAK": 0.37, "HSE06": 0.33}}, {"nucleus": "¹⁷O of atom 168", "is": "the most changed O within 4 Å", "neighbours_(and_how_many_O_each_metal_has)": "Ga at 1.86 Å (4 O), Ga at 1.90 Å (3 O), Zn at 1.99 Å (4 O)", "from_the_defect_Å": 3.15, "in_the_perfect_film": "Ga at 1.87 Å (4 O), Ga at 1.89 Å (4 O), Zn at 2.05 Å (4 O)", "moved_from_there_Å": 0.18, "in_the_perfect_film_in_r²SCAN": {"C_Q_MHz": 4.68, "η": 0.51}, "C_Q_MHz": {"r²SCAN": 4.94, "LAK": 4.61, "HSE06": 5.15}, "η": {"r²SCAN": 0.32, "LAK": 0.32, "HSE06": 0.31}}, {"nucleus": "⁶⁷Zn of atom 67", "is": "the nearest metal to an H on metal", "neighbours": "O at 1.94, 1.97, 2.01 and 2.17 Å; H at 1.85 Å; nearest metal Zn at 2.91 Å", "from_the_defect_Å": 1.85, "in_the_perfect_film": "O at 1.97, 2.00, 2.04, 2.05 and 2.09 Å; nearest metal Zn at 2.90 Å", "moved_from_there_Å": 0.31, "in_the_perfect_film_in_r²SCAN": {"C_Q_MHz": 21.5, "η": 0.46}, "C_Q_MHz": {"r²SCAN": 20.2, "LAK": 20.7, "HSE06": 20.9}, "η": {"r²SCAN": 0.78, "LAK": 0.79, "HSE06": 0.81}}, {"nucleus": "¹¹⁵In of atom 10", "is": "a metal with a share of the trapped electrons", "neighbours": "O at 2.10, 2.13, 2.25 and 2.35 Å; nearest metal Ga at 2.65 Å", "from_the_defect_Å": 1.73, "in_the_perfect_film": "O at 2.02, 2.06, 2.07, 2.21 and 2.22 Å; nearest metal Zn at 2.92 Å", "moved_from_there_Å": 0.34, "s_electrons_gained_in_r²SCAN": 0.11, "in_the_perfect_film_in_r²SCAN": {"C_Q_MHz": 186, "η": 0.94}, "C_Q_MHz": {"r²SCAN": -244, "LAK": -258, "HSE06": -262}, "η": {"r²SCAN": 0.96, "LAK": 0.89, "HSE06": 0.93}}, {"nucleus": "⁷¹Ga of atom 38", "is": "a metal with a share of the trapped electrons", "neighbours": "O at 1.84, 1.87 and 1.90 Å; nearest metal In at 2.65 Å", "from_the_defect_Å": 1.56, "in_the_perfect_film": "O at 1.82, 1.83, 1.87 and 1.87 Å; nearest metal Ga at 2.98 Å", "moved_from_there_Å": 0.36, "s_electrons_gained_in_r²SCAN": 0.07, "in_the_perfect_film_in_r²SCAN": {"C_Q_MHz": 9.6, "η": 0.35}, "C_Q_MHz": {"r²SCAN": 15.2, "LAK": 15.6, "HSE06": 15.6}, "η": {"r²SCAN": 0.72, "LAK": 0.8, "HSE06": 0.7}}], "other_atoms_within_4_Å": {"columns": "the atom (and its neighbours), its distance from the defect in Å, C_Q in MHz in the perfect film in r²SCAN, the same here in r²SCAN, LAK and HSE06, and η here in r²SCAN", "rows": ["In 19 (5 O and 1 H, was 6 O) 2.02 223 187 186 196 0.93", "Zn 59 (4 O and 1 H, was 4 O) 2.10 -23.8 -21.1 -21.4 -21.9 0.74", "Zn 57 (4 O) 2.17 -19.2 -29.2 -29.8 -30.4 0.97", "O 103 (In2Zn2) 2.47 1.58 1.82 1.67 1.97 0.08", "O 120 (In2Zn2) 2.49 3.03 2.90 2.77 2.97 0.77", "O 125 (In3Zn, was In3) 2.57 4.25 4.03 3.80 4.21 0.82", "O 165 (In2Zn2) 2.58 -1.99 -2.47 -2.22 -2.69 0.47", "O 163 (In2Ga) 2.61 3.66 2.79 2.54 2.92 0.49", "O 135 (InGa2) 2.79 3.95 3.91 3.72 4.07 0.87", "O 93 (In2GaZn, was InGaZn) 2.86 3.64 3.55 3.28 3.76 0.06", "O 78 (In2Zn2) 2.92 2.37 2.41 2.33 2.46 0.13", "O 134 (In3Zn) 2.94 -2.55 -2.23 -2.15 -2.37 0.82", "In 25 (6 O) 3.18 -277 -219 -218 -230 0.78", "O 122 (In3Zn, was In2Zn) 3.20 5.19 4.22 3.98 4.39 0.58", "O 86 (In4) 3.22 2.76 1.97 1.81 2.13 0.89", "O 137 (In3Zn) 3.29 -2.61 -2.42 -2.25 -2.60 0.69", "O 143 (In2GaZn) 3.38 -1.19 -1.55 -1.36 -1.77 0.62", "O 157 (In3Ga) 3.44 2.87 -2.74 -2.49 -2.95 0.53", "O 116 (InGa2) 3.51 4.64 4.30 3.99 4.53 0.76", "In 21 (5 O) 3.57 243 -281 -277 -297 0.99", "Ga 44 (4 O) 3.63 13.4 12.3 12.4 12.7 0.66", "In 30 (6 O, was 5 O) 3.64 270 292 288 306 0.67", "In 2 (6 O) 3.79 156 -160 -160 -165 0.71", "Ga 43 (5 O) 3.84 15.0 12.2 12.3 12.5 0.95", "In 16 (6 O, was 5 O) 3.94 -235 -279 -278 -293 0.67"]}, "run_times": ["r²SCAN ground state, with core levels and field gradients, in VASP, 2 runs (171 atoms): 772 to 977 s each on 16 vCPUs (AMD EPYC).", "LAK ground state, with core levels and field gradients, in VASP (171 atoms): 759 s on 16 vCPUs (AMD EPYC).", "HSE06 ground state, with core levels and field gradients, in VASP (171 atoms): 3,459 s on 16 vCPUs (AMD EPYC)."]}